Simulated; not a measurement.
{"formula": "AgPaSiO5", "space_group": "C2/c", "property": "relaxed structure and formation energy", "method": {"name": "r²SCAN", "program": "dft", "known_error": "On compounds of Pa to Cm in our tests, with or without rVV10, it missed over 50 measured formation enthalpies by 0.07 to 0.08 eV per atom and 147 volumes by 2.2% on average. Its competing phases and elements may have used any of our builds. Put on one zero, their energies agreed within 0.13 meV per atom in nine of ten, but about one magnetic run in fifty ended in another state."}, "notes": ["The values with spin–orbit coupling rest on a further run, with no atom moved. All the others leave it out. With Pa to Cm we haven't tested the coupling's effect on the formation energy against measurement, and it can differ much between functionals and between programs.", "The hull is built from a list of measured and predicted phases of these elements, in the same method. Most of those were relaxed by a learned potential and then loosely by DFT, which in a few left the potential's cell as it was.", "In our tests the cohesive energies of 22 transition metals missed by 0.4 eV per atom on average, and a compound carries its elements' errors in proportion.", "In our tests the cohesive energies of Th to Cm missed by up to 1 eV per atom.", "A label such as O1 counts that element's sites, in the structure's order.", "Our list of phases has no other structure of this formula, so none was compared.", "Few compounds of Pa have been made, so a missing competing phase is likelier than usual.", "Protactinium has no stable isotope, so this crystal is radioactive.", "Where empty 5f levels set the gap, that in r²SCAN can be far narrower than a hybrid functional's, and we haven't tested it against measurement.", "With spin–orbit coupling a gap in r²SCAN is usually too narrow, so it needn't be nearer the real one than the gap without."], "values": {"formation_energy_eV_per_atom": -2.815, "energy_above_hull_meV_per_atom": 32, "cohesive_energy_eV_per_atom": 6.33, "band_gap_eV": 2.86, "gap_is_direct": false, "least_direct_gap_eV": 2.91, "density_g_per_cm3": 6.14, "volume_Å3_per_atom": 15.12, "magnetic_order": "none", "formation_energy_with_spin_orbit_eV_per_atom": -2.829, "band_gap_with_spin_orbit_eV": 2.71, "least_direct_gap_with_spin_orbit_eV": 2.75, "dimensions_of_bonding": 3, "is_polar": false, "nearest_neighbours_Å": {"Si–O": 1.63, "Pa–O": 2.15, "Ag–O": 2.21}, "neighbours": {"Ag": "7 O (3 at 2.21 to 2.42 and 4 at 2.97 to 2.99 Å)", "Pa": "6 O (2 at 2.15 and 4 at 2.19 Å) [PaO₆ octahedron]", "Si": "4 O (2 at 1.63 and 2 at 1.64 Å) [SiO₄ tetrahedron]", "O1": "2 Pa at 2.15 Å and 1 Ag at 2.21 Å", "O2": "1 Si at 1.64 Å, 1 Pa at 2.19 Å and 1 Ag at 2.42 Å", "O3": "1 Si at 1.63 Å, 1 Pa at 2.19 Å and 2 Ag at 2.97 and 2.99 Å"}, "shortest_distances_of_other_pairs_Å": {"Ag–Si": 3.04, "Ag–Pa": 3.57, "Pa–Si": 3.57}, "lowest_mixture_of_other_formulas": [{"formula": "Pa2O5", "space_group": "R-3m", "share_of_atoms": 0.438, "formation_energy_eV_per_atom": -3.848, "structure_is_from": "our own calculations"}, {"formula": "SiO2", "space_group": "P3_221", "share_of_atoms": 0.281, "formation_energy_eV_per_atom": -3.021, "structure_is_from": "the Materials Project"}, {"formula": "Ag4SiO4", "space_group": "P4_2/n", "share_of_atoms": 0.281, "formation_energy_eV_per_atom": -1.114, "structure_is_from": "the Materials Project"}], "energy_above_that_mixture_meV_per_atom": 32}, "structure": {"cell": {"a": 7.52, "b": 8.918, "c": 8.167, "beta": 117.95}, "sites": [["Ag", "4e", 0, 0.0793, 0.25], ["Pa", "4c", 0.25, 0.25, 0], ["Si", "4e", 0, 0.42, 0.25], ["O", "4e", 0, 0.831, 0.25], ["O", "8f", 0.0507, 0.3081, 0.1186], ["O", "8f", 0.1927, 0.4736, 0.8755]], "relaxed_in": "r²SCAN", "before_relaxation": {"source": "a calculated one from the Alexandria database", "space_group": "C2/c", "cell": {"a": 7.811, "b": 8.905, "c": 8.246, "beta": 118.13}, "sites": [["Ag", "4e", 0, 0.0738, 0.25], ["Pa", "4c", 0.25, 0.25, 0], ["Si", "4e", 0, 0.4147, 0.25], ["O", "4e", 0, 0.8252, 0.25], ["O", "8f", 0.0674, 0.301, 0.132], ["O", "8f", 0.1821, 0.4773, 0.8871]]}}, "notes_on_the_results": {"notes": ["DFT reaches this structure both by itself and after a learned potential has taken the relaxation's first steps. No distortion of lower symmetry was looked for, except any that an order of spins or orbitals brings, so the crystal may be unstable against one.", "Through its 7 O, Ag shares edges with 2 Ag, 4 Pa and 1 Si, and corners with 4 Si. Through its 6 O, Pa shares edges with 4 Ag, and corners with 2 Pa (Pa–O–Pa 141°) and 4 Si. Through its 4 O, Si shares an edge with 1 Ag, and corners with 4 Ag and 4 Pa.", "The formation energy is relative to fcc Ag, tetragonal Pa, diamond Si and O₂ molecules.", "No moments survive from a start with parallel spins.", "The band gap is indirect, from a point near k = (0.57, 0.19, 0.03) to Γ. The least direct gap lies at a point near k = (0.6, 0.19, 0.06). Here k is in the reciprocal axes of the conventional cell."]}, "run_times": {"relaxation_and_ground_state": ["The learned potential PET-MAD, first guess at the structure, which DFT may not use (16 atoms): 17 s on 4 vCPUs (AMD EPYC).", "r²SCAN single point, 3 runs (16 atoms): from 12 s (30 k-points) to 18 s (36 k-points, spin-polarised) on 4 vCPUs, summing to 48 s.", "r²SCAN single point (16 atoms, 180 k-points): 6 s on 16 vCPUs (AMD EPYC).", "r²SCAN relaxation (16 atoms, 45 k-points, 7 steps): 7 s on 16 vCPUs (AMD EPYC).", "r²SCAN relaxation (16 atoms, 30 k-points, 6 steps): 11 s on 4 vCPUs (AMD EPYC).", "r²SCAN single point with band energies (16 atoms, 36 k-points, bands at 107 k-points): 8 s on 16 vCPUs (AMD EPYC).", "r²SCAN single point with band energies, 2 runs (16 atoms, 36 k-points): 8 s (bands at 22 k-points) and 17 s (bands at 15 k-points) on 4 vCPUs.", "r²SCAN+SOC single point with band energies, 2 runs (16 atoms, 30 k-points): 10 s (bands at 13 k-points) and 16 s (with a search for the band edges over many further k-points) on 16 vCPUs (AMD EPYC).", "Together these used 19 vCPU-minutes."]}}